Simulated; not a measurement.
{"formula": "MnCu4Au", "space_group": "F-43m", "property": "magnetocrystalline anisotropy and orbital moments", "method": {"name": "r²SCAN with spin–orbit coupling, in the projected form, by second variation, summed by tetrahedra, without the spins' canting", "program": "dft", "known_error": "On 20 ferromagnetic metals in our tests, given their measured structures and orders, it had the measured easy direction for 16 and the anisotropy constant within a factor of two for 10, but another order can reverse its sign. r²SCAN has no unique form for spins that can tilt. On 60 random magnets with small cells, in the DFT code but with smearing, older PAW data and coarser k-meshes, the spin–orbit part in its multicollinear form, which we trust less, differed from the projected form's by a median of 21%, and had the other sign for 6."}, "notes": ["The anisotropy is for 0 K, and includes the dipolar energy. We haven't tested the orbital moments against measurements.", "The remaining notes are on the crystal's structure and ground state.", "r²SCAN can give a metal moments that are too large, or that the real one lacks, and can choose the wrong order."], "caution": "Some of these results are doubtful; see the notes after them.", "structure": {"cell": {"a": 6.818}, "sites": [["Mn", "4a", 0, 0, 0], ["Cu", "16e", 0.6251, 0.6251, 0.6251], ["Au", "4c", 0.25, 0.25, 0.25]], "relaxed_in": "r²SCAN", "starting_structure": "a calculated one from the Alexandria database"}, "values": {"anisotropy_constant_MJ_per_m3": -0.2, "anisotropy_energy_meV_per_magnetic_atom": -0.097, "easy_plane_at_right_angles_to": "c", "direction_is_clear_of_the_k_point_error": true, "orbital_moments_μB": {"spins along c": {"Mn": 0.005, "Au": 0.018}, "spins along a": {"Mn": 0.006, "Au": 0.016}}}, "ground_state": {"method": "r²SCAN", "program": "dft", "energy_above_hull_meV_per_atom": 58, "magnetic_order": "antiferromagnetic"}, "notes_on_the_results": {"notes": ["In the calculated order, spins are opposed in 1/3 of the Mn–Mn pairs at 4.82 Å. The real crystal's pattern can be another.", "Spin–orbit coupling is added to the collinear state by second variation. In r²SCAN the spin moments within atomic spheres are Mn ±4.24, Cu 0.00 μB.", "The spins lie in the plane at right angles to c. Along c they cost 0.097 meV per magnetic atom more, so K = −0.195 MJ/m³, to within about 0.052 from the k-points and how they are summed. The order has less symmetry than the crystal, and this is for the domain whose spins are reversed by the shortest step along c and kept by that along a.", "In meV per magnetic atom, the energy along a less that along c is made of +0.002 from spin–orbit coupling in second variation with smearing, −0.036 from removing the smearing and −0.063 from the dipolar fields between the atoms (without a sample's shape). Half the change in each element's spin–orbit energy is Mn −0.018, Cu +0.029, Au −0.043. That splits what two elements cause together equally between them, and would add up to the first part if second order were exact. Here the shares add up to −0.032, which is far from it, so they are at best a rough guide to which element causes the anisotropy.", "Orbital moments are means over a site's atoms, projected on orthogonalised (Löwdin) atomic orbitals, in second variation, and positive where parallel to the atom's spin.", "The elements' parts add up to far more than the first part, as second order isn't enough, so second variation may be far off a self-consistent result.", "The dipolar part is summed over the spin density of the run without spin–orbit coupling. It leaves out each atom's field on itself, taking an atom to be all the points that lie nearest to it.", "In its projected form, r²SCAN sees the spin density only along the direction that is being tested, so a tilt of the spins away from that direction has no exchange field. Symmetry lets the spins cant when they lie along some of these directions. The projected form leaves out the energy of that canting, which can exceed the whole anisotropy, and reverse its sign.", "By the DFT code's own check, second variation's spin–orbit part may be off even in sign, through terms of higher order in the coupling or too coarse a k-mesh.", "The finest k-mesh has 3,456 points. The directions' energies are summed on it by tetrahedra, which have no smearing but converge more slowly with the k-mesh. The density, the spin and orbital moments and the elements' shares have a Gaussian smearing of 0.1 eV. The PAW data and the cutoff, of 528 eV, are the defaults of the DFT code.", "The remaining notes are on the crystal's structure and ground state.", "In its magnetic order, a distortion strains the crystal by up to 0.2% and shifts atoms by up to 0.03 Å, which is averaged out in the structure that is given."]}, "run_times": {"this_property": ["r²SCAN single point (24 atoms, 128 k-points, spin-polarised): 1.8 min on 8 vCPUs (Intel Xeon).", "NumPy and SciPy, dipolar sum over the spin density: 16 s on 8 vCPUs (Intel Xeon).", "r²SCAN single point with force-theorem magnetic anisotropy, continued from the converged state, 3 runs (24 atoms, 128 k-points, spin-polarised): from 2.7 min to 31 min (3,456-point k-mesh for the non-self-consistent bands) on 8 vCPUs (Intel Xeon), summing to 52 min.", "Together these used 7.2 vCPU-hours."]}}